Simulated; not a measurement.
{"formula": "Yb(OH)2Cl", "space_group": "P2_1/m", "property": "band gap and magnetic moments under pressure", "method": {"name": "r²SCAN+rVV10, from cells of slightly less and more volume with the shape and atoms relaxed, at 0 K", "program": "dft", "known_error": "In our tests of r²SCAN on nine mostly stiff crystals without moments, the gap's dE/d ln V was on average 1.0 eV from the measured one and its dE/dP 7 meV per GPa, though a soft crystal's error per GPa can be many times that, and those tests say nothing of a magnet's slopes."}, "notes": ["Its molecules, chains or layers are only weakly bound to one another, so the modulus, and any slope per GPa, is rough.", "The slopes leave out spin–orbit coupling, which can change them.", "The remaining notes are on the crystal's structure and ground state.", "r²SCAN binds trivalent Yb too weakly, by about 0.6 eV for each Yb atom beyond its usual error, and divalent YbCl₂ by 0.4, in our tests against measurement. It also puts Yb's filled 4f levels too high, which narrows the gap of a compound of divalent Yb or closes it.", "Beside the open 4f shell of trivalent Ce, Eu or Yb, the gap in r²SCAN+rVV10 usually opens at the 4f levels, and was 4 to 8 times too narrow in our tests on five oxides.", "r²SCAN+rVV10 can choose the wrong magnetic order, or give one to a crystal that really has none."], "values": {"gap_slope_with_pressure_meV_per_GPa": 39.7, "gap_slope_with_log_volume_eV": -2.33, "least_direct_gap_slope_with_log_volume_eV": -2.41, "log_moment_slope_with_log_volume": -0.01, "hydrostatic_bulk_modulus_GPa": 58.7}, "structure": {"cell": {"a": 6.097, "b": 3.532, "c": 6.545, "beta": 105.83}, "sites": [["Yb", "2e", 0.2162, 0.25, 0.3903], ["O", "2e", 0.0492, 0.25, 0.6628], ["O", "2e", 0.6062, 0.25, 0.4104], ["H", "2e", 0.1424, 0.25, 0.8087], ["H", "2e", 0.6257, 0.25, 0.2683], ["Cl", "2e", 0.7269, 0.25, 0.925]], "relaxed_in": "r²SCAN+rVV10", "starting_structure": "a measured one from the Crystallography Open Database"}, "ground_state": {"method": "r²SCAN+rVV10", "program": "dft", "energy_above_hull_meV_per_atom": 0, "band_gap_eV": 0.71, "band_gap_with_spin_orbit_eV": 0.74, "magnetic_order": "antiferromagnetic"}, "notes_on_the_results": {"notes": ["With 2% less and more volume (steps of 0.02 in ln V), and the shape and atoms relaxed, in the same magnetic order, the pressure changes by +1.24 and −1.11 GPa, which is a bulk modulus of 58.7 GPa. Each 1% of volume changes a by 0.43%, b by 0.07% and c by 0.38%, and the angles too.", "The r²SCAN+rVV10 gap changes by +51 meV when squeezed and by −42 meV when stretched, so dE/d ln V is −2.33 eV and dE/dP is 39.7 meV per GPa.", "The least direct gap changes by +53 meV when squeezed and by −44 meV when stretched, so its dE/d ln V is −2.41 eV and its dE/dP is 41.0 meV per GPa.", "The integral of the spin density's size, which is 0.17 μB per atom, changes by +0.03% when squeezed and by −0.03% when stretched, so d ln m/d ln V is −0.01."]}, "run_times": {"this_property": ["r²SCAN+rVV10 relaxation in a fixed cell, 7 runs (12 atoms, 280 k-points, spin-polarised): from 94 s (3 steps) to 4.3 min (8 steps) on 16 vCPUs (AMD EPYC), summing to 20 min.", "r²SCAN+rVV10 single point with band energies, 3 runs (12 atoms, 280 k-points, bands at 78 k-points, spin-polarised): 58 to 71 s each on 16 vCPUs (AMD EPYC), summing to 3.1 min.", "Together these used 6.3 vCPU-hours."]}}